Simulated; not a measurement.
{"formula": "LiYF4", "space_group": "I4_1/a", "property": "the electronic and static permittivities, Born charges and optical vibrations at Γ", "method": {"name": "the dielectric response, starting from the crystal as relaxed in PBE", "program": "our DFT code", "run_in": "PBE", "as_run": ["Our DFT code calculated the response to a field and the vibrations at Γ by perturbation theory in PBE, for the relaxed crystal."], "by_quantity": ["birefringence: PBE, of the electrons alone, at long wavelengths; in size", "refractive index: PBE, of the electrons alone, at long wavelengths"], "in_general": "Perturbation theory gives the electronic permittivity and, except in most magnets, the Born charges. Where it can't take the ground state's functional, another stands in. Harmonic vibrations give the ions' part. Against measurements, r²SCAN's electronic permittivity was typically 5% off (HSE06's 2%), at worst 31% high or 66% low, and the top frequency 3%. Across 120 crystals, r²SCAN's static permittivity was typically 4% off below 20, and 21% above. Our DFT code gives the electrons' response and force constants. A repeat uses VASP. Our own scripts take slopes where runs give only forces or Berry phases, impose symmetry and sum rules, find the modes, and apply Gonze and Lee's formulas."}, "notes": ["Our DFT code calculated the response to a field and the vibrations at Γ by perturbation theory in PBE, for the relaxed crystal."], "values": {"electronic_permittivity": 2.32, "static_permittivity": 8.5, "refractive_index": 1.524, "birefringence": 0.032, "lowest_optical_vibration_at_Γ_in_cm⁻¹": 142, "highest_vibration_at_Γ_without_the_longitudinal_shift_in_cm⁻¹": 429, "highest_vibration_at_Γ_with_the_longitudinal_shift_in_cm⁻¹": 550}, "structure": {"origin_choice": 2, "cell": {"a": 5.231, "c": 10.822}, "sites": [["Li", "4a", 0, 0.25, 0.125], ["Y", "4b", 0, 0.25, 0.625], ["F", "16f", 0.1656, 0.0325, 0.7944]], "relaxed_in": "PBE", "starting_structure": "a measured one from the Crystallography Open Database"}, "notes_on_the_results": {"notes": ["Electronic permittivity ε∞, with the ions held: 2.29 in the plane of a and b and 2.39 along c, with a mean of 2.32. Well below the gap and above the vibrations, the mean gives a refractive index of 1.524, and the birefringence is 0.032, with the higher index for a field along c.", "Born charges in e, as means over directions: Li +1.11, Y +3.56, F −1.17 (principal values −1.60, −1.16 and −0.74).", "Static permittivity, with the ions free and the cell held: 8.38 in the plane of a and b and 8.87 along c, with a mean of 8.54. Of the 6.22 that the ions add to the mean, 1.77 comes from the vibration at 142 cm⁻¹ (kinetic energy 88% F), 0.85 from that at 197 cm⁻¹ (83% F) and 0.82 from that at 269 cm⁻¹ (81% F and 16% Y). The polar vibrations' mean frequency, weighted by what each adds and taken over inverse squares, is 203 cm⁻¹.", "Optical vibrations at Γ, without the longitudinal shift, run from 142 to 429 cm⁻¹, and number 33. The lowest one's kinetic energy is 88% F, and the highest one's 100% F. With the field that a long polar wave brings, the highest frequency in any direction is 550 cm⁻¹, and that vibration's kinetic energy is 52% Li, 38% F and 10% Y."]}, "run_times": {"this_calculation": ["Our DFT code, PBE DFPT Γ-point phonons, permittivity and Born charges with their ground state (12 atoms, 75 k-points): 19 s on 16 vCPUs (AMD EPYC)."]}}